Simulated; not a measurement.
{"formula": "AgGaS2", "space_group": "Pmn2_1", "property": "band gap under pressure", "method": {"name": "r²SCAN, from cells of slightly less and more volume with the shape and atoms relaxed, at 0 K", "program": "dft", "known_error": "In our tests of r²SCAN on nine mostly stiff crystals without moments, the gap's dE/d ln V was on average 1.0 eV from the measured one and its dE/dP 7 meV per GPa, though a soft crystal's error per GPa can be many times that."}, "notes": ["The remaining notes are on the crystal's structure and ground state.", "r²SCAN puts Cu's and Ag's filled d levels too high, so such a compound's gap is typically 0.6 to 1.1 eV too narrow, and can close."], "caution": "Some of these results are doubtful; see the notes after them.", "structure": {"cell": {"a": 3.853, "b": 8.062, "c": 5.617}, "sites": [["Ag", "2a", 0, 0.1358, 0], ["Ga", "2a", 0, 0.6283, 0.0201], ["S", "2a", 0, 0.3952, 0.2711], ["S", "2a", 0, 0.8617, 0.2102]], "relaxed_in": "r²SCAN", "starting_structure": "a calculated one from the Alexandria database"}, "values": {"gap_slope_with_pressure_meV_per_GPa": 57.9, "gap_slope_with_log_volume_eV": -3.34, "least_direct_gap_slope_with_log_volume_eV": -3.35, "hydrostatic_bulk_modulus_GPa": 57.8}, "measured": ["Measured on AgGaS2 (chalcopyrite, I-42d): bulk modulus 60 GPa.", "Measured on AgGaS2 (I-42d): bulk modulus 72.2 GPa (average of published measurements).", "Measured on AgGaS2 (chalcopyrite, I-42d): bulk modulus 67 GPa."], "ground_state": {"method": "r²SCAN", "program": "dft", "energy_above_hull_meV_per_atom": 109, "band_gap_eV": 0.15, "magnetic_order": "none"}, "notes_on_the_results": {"notes": ["With 1% less and more volume (steps of 0.01 in ln V), and the shape and atoms relaxed, the pressure changes by +0.59 and −0.56 GPa, which is a bulk modulus of 57.8 GPa. Each 1% of volume changes a by 0.45%, b by 0.29% and c by 0.26%.", "The r²SCAN gap changes by +34 meV when squeezed and by −33 meV when stretched, so dE/d ln V is −3.34 eV and dE/dP is 57.9 meV per GPa.", "The least direct gap changes by +34 meV when squeezed and by −33 meV when stretched, so its dE/d ln V is −3.35 eV and its dE/dP is 58.0 meV per GPa.", "Its elastic constants didn't settle whether the structure is mechanically stable, and these results are for it with its symmetry kept.", "The remaining notes are on the crystal's structure and ground state.", "The crystal lies 109 meV per atom above another structure of this formula, one from the Materials Project in space group I-42d."]}, "run_times": {"this_property": ["r²SCAN relaxation in a fixed cell, 8 runs (8 atoms, 210 k-points): from 7 s (1 step) to 15 s (5 steps) on 16 vCPUs (AMD EPYC), summing to 95 s.", "r²SCAN single point with band energies, 3 runs (8 atoms, 120 k-points, bands at 151 k-points): 8 to 9 s each on 16 vCPUs (AMD EPYC), summing to 26 s.", "Together these used 32 vCPU-minutes."]}}